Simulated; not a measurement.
{"formula": "LiGdF4", "space_group": "I4_1/a", "property": "magnetic order and moments", "units": {"net spin moment": "μB per formula unit", "spin moment of Gd": "μB"}, "notes": ["An atom's calculated moment is the spin within a sphere whose radius is about 0.4 of its shortest bond. That isn't what is measured: in an ionic crystal it leaves out part of the ion's spin, a tenth in one test. So no difference from a measured moment is worked out.", "A ground state's magnetic order is among collinear orders.", "A ground state's net spin moment is of the spins alone.", "A ground state's spin moment of Gd is of the spin within an atomic sphere.", "A hybrid's magnetic order is among a few collinear orders from r²SCAN's search.", "The starting structure is a calculated one, made by putting other elements into a structure from the Materials Project or the Crystallography Open Database and relaxing it with the learned potential PET-OMat, with 12 atoms in the primitive cell.", "Each ground state has the lowest of a few collinear magnetic orders, which needn't be the real crystal's.", "A method without structure_from relaxed the crystal itself. Its time sums all of its runs on this crystal, with any search of magnetic orders. A method with structure_from starts from that ground state, whose runs its time leaves out, and so does one with relaxed_again_from, which then relaxes the crystal by its own method. Runs on elements and free atoms, which many crystals share, are mostly left out too. Machines differ, so like runs' times can differ severalfold. K-points are counted before symmetry."], "calculated": {"the local density approximation": [{"method": "LDA", "program": "our DFT code", "qualified_as": {"net spin moment": "in its own antiferromagnetic order"}, "values": {"magnetic order": "antiferromagnetic", "net spin moment": 0.0, "spin moment of Gd": 6.79}, "vCPU_hours": 0.23, "longest_run": "Our DFT code, LDA single point with band energies (12 atoms, 256 k-points, bands at 36 k-points, spin-polarised): 31 s on 4 vCPUs (Intel Xeon)"}], "GGAs": [{"method": "AM05", "program": "VASP 6.6.1", "qualified_as": {"magnetic order": "undecided"}, "values": {"magnetic order": "ferromagnetic", "net spin moment": 7.0, "spin moment of Gd": 6.82}}, {"method": "BLYP", "program": "our DFT code", "qualified_as": {"net spin moment": "in its own antiferromagnetic order"}, "values": {"magnetic order": "antiferromagnetic", "net spin moment": 0.0, "spin moment of Gd": 6.83}, "vCPU_hours": 0.3, "longest_run": "Our DFT code, BLYP single point with band energies (12 atoms, 245 k-points, bands at 26 k-points, spin-polarised): 32 s on 4 vCPUs (Intel Xeon)"}, {"method": "PBE", "program": "our DFT code", "qualified_as": {"net spin moment": "in its own antiferromagnetic order"}, "values": {"magnetic order": "antiferromagnetic", "net spin moment": 0.0, "spin moment of Gd": 6.83}, "vCPU_hours": 0.21, "longest_run": "Our DFT code, PBE single point with band energies (12 atoms, 245 k-points, bands at 26 k-points, spin-polarised): 41 s on 4 vCPUs (Intel Xeon)"}, {"method": "PBEsol", "program": "our DFT code", "qualified_as": {"net spin moment": "in its own antiferromagnetic order"}, "values": {"magnetic order": "antiferromagnetic", "net spin moment": 0.0, "spin moment of Gd": 6.81}, "vCPU_hours": 0.23, "longest_run": "Our DFT code, PBEsol single point with band energies (12 atoms, 245 k-points, bands at 26 k-points, spin-polarised): 37 s on 4 vCPUs (Intel Xeon)"}, {"method": "revPBE", "program": "our DFT code", "qualified_as": {"magnetic order": "undecided", "net spin moment": "in its own antiferromagnetic order"}, "values": {"magnetic order": "antiferromagnetic", "net spin moment": 0.0, "spin moment of Gd": 6.84}, "vCPU_hours": 0.23, "longest_run": "Our DFT code, revPBE single point with band energies (12 atoms, 245 k-points, bands at 21 k-points, spin-polarised): 26 s on 4 vCPUs (Intel Xeon)"}, {"method": "RPBE", "program": "our DFT code", "qualified_as": {"magnetic order": "undecided", "net spin moment": "in its own antiferromagnetic order"}, "values": {"magnetic order": "antiferromagnetic", "net spin moment": 0.0, "spin moment of Gd": 6.84}, "vCPU_hours": 0.26, "longest_run": "Our DFT code, RPBE single point with band energies (12 atoms, 245 k-points, bands at 21 k-points, spin-polarised): 32 s on 4 vCPUs (Intel Xeon)"}], "GGAs with dispersion forces": [{"method": "BEEF-vdW", "program": "VASP 6.6.1", "qualified_as": {"magnetic order": "undecided", "net spin moment": "in its own antiferromagnetic order"}, "values": {"magnetic order": "antiferromagnetic", "net spin moment": 0.0, "spin moment of Gd": 6.86}}, {"method": "optB86b-vdW", "program": "VASP 6.6.1", "qualified_as": {"magnetic order": "undecided"}, "caution": "Some of these results are doubtful; see the notes after them.", "values": {"magnetic order": "ferromagnetic", "net spin moment": 7.0, "spin moment of Gd": 6.83}, "notes_on_the_results": {"notes": ["The rougher runs and the final ones disagree by far more than their k-points explain, so they probably reached different fillings of the orbitals. So the differences from parallel spins in the list aren't couplings of the spins and aren't counted as such, and the order is in doubt."]}}, {"method": "optB88-vdW", "program": "VASP 6.6.1", "qualified_as": {"magnetic order": "undecided"}, "values": {"magnetic order": "ferromagnetic", "net spin moment": 7.0, "spin moment of Gd": 6.83}}, {"method": "PBE+D3", "program": "our DFT code", "qualified_as": {"net spin moment": "in its own antiferromagnetic order"}, "values": {"magnetic order": "antiferromagnetic", "net spin moment": 0.0, "spin moment of Gd": 6.82}, "vCPU_hours": 0.24, "longest_run": "Our DFT code, PBE+D3 single point with band energies (12 atoms, 245 k-points, bands at 26 k-points, spin-polarised): 37 s on 4 vCPUs (Intel Xeon)"}, {"method": "rev-vdW-DF2", "program": "VASP 6.6.1", "qualified_as": {"magnetic order": "undecided"}, "values": {"magnetic order": "ferromagnetic", "net spin moment": 7.0, "spin moment of Gd": 6.83}}, {"method": "revPBE+D3", "program": "our DFT code", "qualified_as": {"net spin moment": "in its own antiferromagnetic order"}, "values": {"magnetic order": "antiferromagnetic", "net spin moment": 0.0, "spin moment of Gd": 6.83}, "vCPU_hours": 0.23, "longest_run": "Our DFT code, revPBE+D3 single point with band energies (12 atoms, 245 k-points, bands at 26 k-points, spin-polarised): 40 s on 4 vCPUs (Intel Xeon)"}, {"method": "rVV10", "program": "VASP 6.6.1", "qualified_as": {"magnetic order": "undecided"}, "values": {"magnetic order": "ferromagnetic", "net spin moment": 7.0, "spin moment of Gd": 6.82}}, {"method": "vdW-DF-cx", "program": "VASP 6.6.1", "qualified_as": {"magnetic order": "undecided"}, "values": {"magnetic order": "ferromagnetic", "net spin moment": 7.0, "spin moment of Gd": 6.83}}, {"method": "vdW-DF2", "program": "VASP 6.6.1", "qualified_as": {"net spin moment": "in its own antiferromagnetic order"}, "values": {"magnetic order": "antiferromagnetic", "net spin moment": 0.0, "spin moment of Gd": 6.84}}, {"method": "vdW-DF3-opt2", "program": "VASP 6.6.1", "qualified_as": {"magnetic order": "undecided"}, "values": {"magnetic order": "ferromagnetic", "net spin moment": 7.0, "spin moment of Gd": 6.83}}], "meta-GGAs": [{"method": "LAK", "program": "VASP 6.6.1", "qualified_as": {"magnetic order": "undecided", "net spin moment": "in its own antiferromagnetic order"}, "values": {"magnetic order": "antiferromagnetic", "net spin moment": 0.0, "spin moment of Gd": 6.92}}, {"method": "r²SCAN", "program": "our DFT code", "qualified_as": {"magnetic order": "undecided", "net spin moment": "in its own antiferromagnetic order"}, "values": {"magnetic order": "antiferromagnetic", "net spin moment": 0.0, "spin moment of Gd": 6.87}, "vCPU_hours": 0.39, "longest_run": "Our DFT code, r²SCAN single point (12 atoms, 245 k-points, spin-polarised): 34 s on 4 vCPUs (Intel Xeon)"}, {"method": "r²SCAN", "program": "VASP 6.6.1", "qualified_as": {"magnetic order": "undecided", "net spin moment": "in its own antiferromagnetic order"}, "values": {"magnetic order": "antiferromagnetic", "net spin moment": 0.0, "spin moment of Gd": 6.88}}, {"method": "r²SCAN+D3", "program": "our DFT code", "qualified_as": {"magnetic order": "undecided", "net spin moment": "in its own antiferromagnetic order"}, "values": {"magnetic order": "antiferromagnetic", "net spin moment": 0.0, "spin moment of Gd": 6.87}, "vCPU_hours": 0.33, "longest_run": "Our DFT code, r²SCAN+D3 single point (12 atoms, 245 k-points, spin-polarised): 35 s on 4 vCPUs (Intel Xeon)"}, {"method": "r²SCAN+D4", "program": "our DFT code", "qualified_as": {"magnetic order": "undecided", "net spin moment": "in its own antiferromagnetic order"}, "values": {"magnetic order": "antiferromagnetic", "net spin moment": 0.0, "spin moment of Gd": 6.87}, "vCPU_hours": 0.34, "longest_run": "Our DFT code, r²SCAN+D4 single point (12 atoms, 245 k-points, spin-polarised): 34 s on 4 vCPUs (Intel Xeon)"}, {"method": "r²SCAN+rVV10", "program": "our DFT code", "qualified_as": {"net spin moment": "in its own antiferromagnetic order"}, "values": {"magnetic order": "antiferromagnetic", "net spin moment": 0.0, "spin moment of Gd": 6.87}, "vCPU_hours": 0.39, "longest_run": "Our DFT code, r²SCAN+rVV10 single point with band energies (12 atoms, 245 k-points, bands at 82 k-points, spin-polarised): 16 s on 16 vCPUs (Intel Xeon)"}], "hybrid functionals": [{"method": "B3LYP", "program": "our DFT code", "qualified_as": {"magnetic order": "undecided", "net spin moment": "in its own antiferromagnetic order"}, "values": {"magnetic order": "antiferromagnetic", "net spin moment": 0.0, "spin moment of Gd": 6.87}, "vCPU_hours": 1.9, "longest_run": "Our DFT code, B3LYP relaxation (12 atoms, 3×3×3 k-mesh, spin-polarised, 6 steps): 1.9 min on 16 vCPUs (Intel Xeon)"}, {"method": "HSE06", "program": "our DFT code", "qualified_as": {"magnetic order": "undecided", "net spin moment": "in its own antiferromagnetic order"}, "values": {"magnetic order": "antiferromagnetic", "net spin moment": 0.0, "spin moment of Gd": 6.88}, "vCPU_hours": 1.3, "longest_run": "Our DFT code, HSE06 single point (12 atoms, 3×3×3 k-mesh, spin-polarised): 45 s on 16 vCPUs (AMD EPYC)"}, {"method": "HSE06+D3", "program": "our DFT code", "qualified_as": {"magnetic order": "undecided", "net spin moment": "in its own antiferromagnetic order"}, "values": {"magnetic order": "antiferromagnetic", "net spin moment": 0.0, "spin moment of Gd": 6.87}, "vCPU_hours": 1.4, "longest_run": "Our DFT code, HSE06+D3 single point (12 atoms, 3×3×3 k-mesh, spin-polarised): 57 s on 16 vCPUs (AMD EPYC)"}, {"method": "HSEsol", "program": "our DFT code", "qualified_as": {"magnetic order": "undecided", "net spin moment": "in its own antiferromagnetic order"}, "values": {"magnetic order": "antiferromagnetic", "net spin moment": 0.0, "spin moment of Gd": 6.87}, "vCPU_hours": 2.4, "longest_run": "Our DFT code, HSEsol relaxation (12 atoms, 3×3×3 k-mesh, spin-polarised, 5 steps): 2.0 min on 16 vCPUs (AMD EPYC)"}, {"method": "PBE0", "program": "our DFT code", "qualified_as": {"magnetic order": "undecided", "net spin moment": "in its own antiferromagnetic order"}, "values": {"magnetic order": "antiferromagnetic", "net spin moment": 0.0, "spin moment of Gd": 6.88}, "vCPU_hours": 1.5, "longest_run": "Our DFT code, PBE0 single point (12 atoms, 3×3×3 k-mesh, spin-polarised): 52 s on 16 vCPUs (Intel Xeon)"}, {"method": "r²SCAN0", "program": "our DFT code", "qualified_as": {"magnetic order": "undecided", "net spin moment": "in its own antiferromagnetic order"}, "values": {"magnetic order": "antiferromagnetic", "net spin moment": 0.0, "spin moment of Gd": 6.9}, "vCPU_hours": 1.3, "longest_run": "Our DFT code, r²SCAN0 single point (12 atoms, 3×3×3 k-mesh, spin-polarised): 52 s on 16 vCPUs (AMD EPYC)"}, {"method": "r²SCANh", "program": "our DFT code", "qualified_as": {"magnetic order": "undecided", "net spin moment": "in its own antiferromagnetic order"}, "values": {"magnetic order": "antiferromagnetic", "net spin moment": 0.0, "spin moment of Gd": 6.88}, "vCPU_hours": 1.4, "longest_run": "Our DFT code, r²SCANh single point (12 atoms, 3×3×3 k-mesh, spin-polarised): 45 s on 16 vCPUs (AMD EPYC)"}]}, "without_a_value": [{"methods": ["SCAN in VASP"], "why": "Our set-up doesn't run it."}, {"methods": ["revTPSS in VASP"], "why": "Our set-up doesn't run it."}, {"methods": ["MS2 in VASP"], "why": "Our set-up doesn't run it."}, {"methods": ["OFR2 in VASP"], "why": "Our set-up doesn't run it."}]}